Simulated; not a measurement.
{"formula": "AlGeSe3", "space_group": "P-31m", "property": "refractive index and optical absorption", "method": {"name": "r²SCAN+rVV10 by independent particles, moved to HSE06's gap, without excitons, local fields, phonons or spin–orbit coupling", "program": "dft", "known_error": "In our tests on 54 crystals with direct gaps over 1.2 eV, it missed the refractive index measured below the gap by 3% on average, while Abbe numbers were about a quarter too high, and absorption near the edge was often only half the measured."}, "notes": ["Local fields would lower the index and the absorption most for light polarised perpendicular to its layers. In our tests on four layered semiconductors, that index less the one within the layers was 0.2 to 0.6 too high, so a large birefringence may be half the real one, and a small one many times too small or of the wrong sign.", "The onsets share the error of HSE06's gap. In our tests on 150 semiconductors to which it gave 1 to 4 eV, HSE06 missed the measured gap by 0.3 eV on average, and was up to about 1 eV too narrow in ionic ones.", "Coordinates of k are in the reciprocal axes of the conventional cell.", "The remaining notes are on the crystal's structure and ground state.", "The gap in r²SCAN+rVV10 is typically 20 to 30% too narrow, by our tests."], "values": {"refractive_index_at_long_wavelengths": 2.81, "electronic_permittivity": 7.92, "refractive_index_at_589_nm": 3.11, "refractive_index_at_589_nm_by_polarisation": {"across c": 3.31, "along c": 2.69}, "birefringence_at_long_wavelengths": 0.488, "birefringence_at_589_nm": 0.622, "abbe_number": null, "onset_of_direct_absorption_at_1_per_μm_eV": 2.54, "onset_above_band_gap_eV": 0.46, "onset_of_direct_absorption_at_10_per_μm_eV": 2.82, "direct_absorption_at_589_nm_per_μm": 0, "efficiency_of_an_ideal_solar_cell_0.5_μm_thick_by_direct_absorption_percent": 9.2}, "structure": {"cell": {"a": 6.364, "c": 6.694}, "sites": [["Al", "2c", "1/3", "2/3", 0], ["Ge", "2e", 0, 0, 0.174], ["Se", "6k", 0.3641, 0, 0.2441]], "relaxed_in": "r²SCAN+rVV10", "starting_structure": "a calculated one, made by putting other elements into a structure from the Materials Project or the Crystallography Open Database and relaxing it with the learned potential PET-OMat"}, "ground_state": {"method": "r²SCAN+rVV10", "program": "dft", "energy_above_hull_meV_per_atom": 12, "magnetic_order": "none"}, "notes_on_the_results": {"notes": ["Every transition is moved up by 0.47 eV, which makes the least direct gap 2.52 eV, as in HSE06. The band gap in HSE06 is 2.08 eV, and without phonons nothing is absorbed between the two.", "The transition across r²SCAN+rVV10's least direct gap, at a point near k = (0.32, 0.32, 0.14), is weak: its Kane energy 2|p|²/m is 0.74 eV, as a mean over polarisations (0.00 across c and 2.2 along c). The first transition at that point whose mean Kane energy is 1 eV or more lies 0.97 eV higher.", "The polarisations' onsets lie close together: their spread, from where one reaches 1 per μm to where all do, is 0.05 eV.", "Up to 10 eV, the mean ε₂, smoothed, has peaks of 9.4 at 3.7 eV, 13 at 5.4 eV and 11 at 6.6 eV.", "The mean index rises by 0.4295 from 656 to 486 nm, for an Abbe number of 4.9, which doesn't count, since the crystal absorbs at or near those wavelengths.", "Sunlight (AM1.5G) offers 12.8 mA/cm² above the band gap of 2.08 eV, of which a film 500 nm thick on a mirror, with no reflection at its front, absorbs 5.7 by direct transitions. With only the radiative loss of a perfect absorber with that gap, a film's efficiency would be 9.2%. With so indirect a gap a real film also absorbs with a phonon's help, as silicon does, and could be far more efficient."]}, "run_times": {"this_property": ["HSE06 single point with band energies (10 atoms, 4×4×4 k-mesh, bands at 3 k-points): 33 s on 16 vCPUs (AMD EPYC).", "r²SCAN+rVV10 single point with independent-particle optics, 2 runs (10 atoms, 81 k-points): 15 s (1 k-point for the optics, 18 empty bands) and 2.5 min (44 empty bands) on 4 vCPUs (AMD EPYC).", "Together these used 20 vCPU-minutes."]}}